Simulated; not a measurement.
{"formula": "Ca2MgSi2O7", "space_group": "P-42_1m", "property": "the elastic constants, and the bulk, shear and Young's moduli", "method": {"name": "small strains, starting from the crystal as relaxed in SCAN", "program": "VASP 6.6.1", "run_in": "SCAN", "as_run": ["VASP strained the relaxed crystal, in SCAN."], "in_general": "The cell is strained slightly along each independent direction, its atoms are relaxed, and the elastic constants are read from the stresses, in the ground state's own method and magnetic order. The moduli are Hill's means for a dense polycrystal at 0 K. They say how a perfect crystal gives at first, and nothing of when it yields or breaks. Our DFT code, VASP or ABINIT gives the forces and stresses, and our own scripts fit the constants to them. Outside our DFT code they also relax the atoms, and they correct VASP's stress for its cutoff."}, "notes": ["VASP strained the relaxed crystal, in SCAN."], "values": {"bulk_modulus_in_GPa": 98, "shear_modulus_in_GPa": 43, "Young's_modulus_in_GPa": 113}, "structure": {"cell": {"a": 7.799, "c": 4.971}, "sites": [["Ca", "4e", 0.1683, 0.6683, 0.4966], ["Mg", "2a", 0, 0, 0], ["Si", "4e", 0.3589, 0.8589, 0.0688], ["O", "2c", 0, 0.5, 0.8151], ["O", "4e", 0.3573, 0.8573, 0.7474], ["O", "8f", 0.0813, 0.1848, 0.7805]], "relaxed_in": "SCAN", "starting_structure": "a calculated one from the Materials Project"}, "notes_on_the_results": {"notes": ["Elastic constants in GPa (atoms relaxed under strains of about 1%, x along a and y in the plane of a and b): C₁₁ = 159, C₁₂ = 93.1, C₁₃ = 52.6, C₃₃ = 168, C₄₄ = 33.3, C₆₆ = 65.8.", "A polycrystal, by Hill's mean: bulk modulus 97.7 GPa, shear modulus 43.3 GPa, Young's modulus 113 GPa, Poisson's ratio 0.31."]}, "run_times": {"this_calculation": ["The learned potential PET-OMat, finite-difference Hessian to precondition DFT's relaxation, 5 runs (24 atoms): 10 to 14 s each on 4 vCPUs, summing to 60 s.", "VASP, SCAN relaxation in a fixed cell for the elastic constants, 5 runs (24 atoms, 72 k-points): from 3.3 min (2 steps) to 45 min (20 steps) on 16 vCPUs, summing to 1.7 h.", "Together these used 27 vCPU-hours."]}}